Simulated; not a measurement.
{"formula": "YTiAs", "space_group": "P4/nmm", "property": "magnetic ground state among collinear orders", "method": {"name": "r²SCAN", "program": "dft", "known_error": "On metals with no moment on V to Ni or in an f shell in our tests, it told rightly whether a magnet has a net moment or is an antiferromagnet in 4 of 7, gave moments to 7 of 18 that have no magnetic order, and made weak magnets' moments several times too large. Its competing phases and elements may have used any of our builds. Put on one zero, their energies agreed within 0.13 meV per atom in nine of ten, but about one magnetic run in fifty ended in another state."}, "notes": ["The moments are spins alone, and a site's is that within a sphere whose radius is about 0.4 of its atom's shortest bond."], "caution": "Some of these results are doubtful; see the notes after them.", "structure": {"origin_choice": 2, "cell": {"a": 3.956, "c": 7.737}, "sites": [["Y", "2c", 0.25, 0.25, 0.3533], ["Ti", "2a", 0.75, 0.25, 0], ["As", "2c", 0.25, 0.25, 0.7607]], "relaxed_in": "r²SCAN", "starting_structure": "a calculated one from the Alexandria database"}, "values": {"magnetic_order": "ferromagnetic", "kind_of_order_is_decided_in_this_method": false, "net_moment_μB_per_formula_unit": 0.6, "magnetisation_T": 0.12, "site_moments_μB": {"Y": 0.17, "Ti": 0.11}, "spin_polarisation_at_fermi_level_percent": -8, "list_of_orders": [{"order": "spins opposed in half of the Ti–Ti pairs at 2.80 Å, half of the Ti–Y pairs at 3.37 Å and none of the Y–Y pairs at 6.14 Å (0.3 μB on Ti)", "energy_meV_per_magnetic_atom": 0.0}, {"order": "parallel spins", "energy_meV_per_magnetic_atom": 0}, {"order": "spins opposed in all of the Y–Y pairs at 6.14 Å (no moment on Ti)", "energy_meV_per_magnetic_atom": 4.1}]}, "ground_state": {"method": "r²SCAN", "program": "dft", "energy_above_hull_meV_per_atom": 75}, "notes_on_the_results": {"notes": ["By their coarse meshes of k-points, the list's energies can be several meV off.", "The polarisation is averaged over about 0.1 eV, and is negative since it favours the minority spin.", "The magnetic order is undecided, since the lowest states are too close to rank with confidence. One of them has opposed spins and no net moment, and the values are for another. DFT often gives a metal weak moments that the real one lacks, so this one's may not be real.", "This is the lowest state found from eight collinear starts. The list's distances and energies, per Y or Ti atom, are from rougher runs with fewer k-points, on the structure relaxed from parallel spins. With the full k-points, and relaxed only where that promised a gain, the best other state lies within 0.1 meV per Y or Ti atom of it. The list leaves out further states, from +4.5 up."]}}